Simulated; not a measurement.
{"step": "NH2* + NH* → NH3* + N*", "face": "Ni(111)", "about": "Part of a network of reactions for the thermal atomic layer deposition of Ni on itself. The slab was cut from the crystal at rev-vdW-DF2's lattice (a = 3.497 Å), and is 6.1 Å thick, with its lowest 50% of atoms held. It's a magnet in rev-vdW-DF2, with up to 0.7 μB on an atom, and the learned potentials that proposed its structures take no spin. In rev-vdW-DF2's tests of this slab with Cl, CO and an adatom, a finer k-mesh than the energies' moved an energy of adsorption by up to 0.01 eV (0.8%), a wider cell (where the site was the same) by 0.007 eV (0.4%), and more held layers by 0.01 eV (0.6%), where the percentages are of those energies' mean size. r²SCAN+rVV10 makes the clean slab a stronger magnet than rev-vdW-DF2 does (0.81 μB an atom against 0.65), and can stand apart on it: counted from CH₄ and H₂, it puts a C atom 0.48 eV higher, against at most 0.13 on the pure metals without spin.", "method": "Plane-wave PAW DFT in our DFT code. rev-vdW-DF2 made the structures and vibrations, from starts that learned potentials proposed, and r²SCAN+rVV10, optB88-vdW and RPBE are single points on those structures. optB88-vdW is close kin to rev-vdW-DF2, so their agreement shows little, and RPBE has no dispersion, so it binds large fragments too weakly. A star marks what is adsorbed. Each fragment is alone in its cell on a clean face, where a film that grows is crowded and rough. Energies are electronic, with no zero-point energy unless they say so. The slab is Ni64, with its lowest 32 atoms held, in a cell of 0.85 nm² by 22.5 Å, with a dipole correction. Its k-mesh is 2×2 shifted for structures and 3×3 shifted for energies, which are extrapolated from a Gaussian smearing of 0.2 eV. Each energy had a search for lower electronic states. rev-vdW-DF2's also tested for a magnet, and the other methods have spin only where it found one. Wavenumbers are with the slab held still, so by the reduced mass the stretch of a bond to one of its atoms is too low, by up to about half where that atom is much the lighter. Reactants and products are each at their lowest found, and apart, from runs that aren't among those timed here. Atoms count as bonded within 1.22 times the sum of their covalent radii plus 0.1 Å, and hollows of different stacking aren't told apart.", "search": "The learned potential PET-MAD began 18 scans and 40 guesses with the bonds half made, and refined the lowest, which it also tried at 24 other places. Another learned potential climbed from 32 copies of the lowest tops. DFT tried 2 of the lowest paths, and a lower one may exist. Moves between sites and conformers are taken to be faster than the step. One calculator jumped between all these structures, which is the likely cause of any warning on its trajectory's energy.", "known_errors": ["Against 15 barriers of small molecules on Ru, Rh, Ir and NiAl, derived from measurements (three are those of functionals that match molecular beams, one of them RPBE), the mean absolute error was 0.41 eV (46% of the mean size) in rev-vdW-DF2, 0.50 (55%) in r²SCAN+rVV10, 0.35 (39%) in optB88-vdW and 0.16 (18%) in RPBE. On average rev-vdW-DF2 put the 7 from the gas 0.56 eV (77%) too low, the 5 splittings on the surface 0.29 eV (31%) too low and the 3 recombinations 0.28 eV (22%) too high. In rev-vdW-DF2, 29 differences between them of over 0.2 eV (0.87 on average) were 58% off, and 86% had the right sign. So rev-vdW-DF2 missed our pass mark (0.2 eV and 25%, with differences under 50% off and 85% right in sign). RPBE met it. Trends between faces are barely tested. No measured case had a halogen, a precursor or a large ligand, or was on Mo or a silicide.", "A random 162 steps were searched again on PET-MAD alone, about three times as hard and from another seed. In rev-vdW-DF2 its top was over 0.1 eV lower (about 14% of a typical barrier) in 24, and that much higher in 11. Only 10 of the lower ones were converged saddles that lead to the products, and those were at most 0.5 eV lower.", "As a test of the program alone, VASP made r²SCAN+rVV10 single points on the same structures for 1099 steps of smaller fragments without spin. Its barriers differed from our DFT code's by a mean 0.004 eV (0.6% of their mean size), and by at most 0.03."], "outcome": "The top is a saddle that was converged on DFT's forces, with a negative curvature along its mode. DFT relaxations from its two sides gave the structures before and after it. Those could stop at 0.05 eV/Å, so either may be a shelf and no true minimum.", "top_above_the_reactants_eV": {"rev-vdW-DF2": 1.2, "r²SCAN+rVV10": 1.33, "optB88-vdW": 1.19, "RPBE": 1.11, "range": "0.22 eV, 18% of their mean size (0.14 eV without RPBE)"}, "reaction_energy_eV": {"rev-vdW-DF2": 0.27, "r²SCAN+rVV10": 0.42, "optB88-vdW": 0.25, "RPBE": 0.13, "range": "0.29 eV, 108% of their mean size (0.17 eV without RPBE)", "signs": "agree"}, "rates": {"about": "By transition-state theory, at kT/h over the highest in free energy of the top and the two sides, with no tunnelling, diffusion or count of equivalent paths. Where two fragments meet, a constant is per site, and is to be multiplied by both coverages. The adsorbate's atoms vibrate harmonically on a rigid slab, with imaginary modes and those under 50 cm⁻¹ raised to that, which understates the entropy of what is loosely bound.", "°C": [200, 300, 400], "forward": {"rev-vdW-DF2_zero_point_change_to_the_top_eV": -0.12, "rev-vdW-DF2_prefactor_over_the_top_at_300_°C_per_s": "1.1e+13", "log10_rate_constant_per_s": {"rev-vdW-DF2": [1.6, 3.6, 5.0], "r²SCAN+rVV10": [0.2, 2.4, 4.1], "optB88-vdW": [1.6, 3.7, 5.1], "RPBE": [2.4, 4.3, 5.7], "range": [2.2, 1.9, 1.6], "range_without_RPBE": [1.4, 1.3, 1.0]}}, "backward": {"rev-vdW-DF2_zero_point_change_to_the_top_eV": -0.16, "rev-vdW-DF2_prefactor_over_the_top_at_300_°C_per_s": "7.6e+11", "log10_rate_constant_per_s": {"rev-vdW-DF2": [3.7, 5.1, 6.2], "r²SCAN+rVV10": [3.9, 5.3, 6.3], "optB88-vdW": [3.6, 5.1, 6.1], "RPBE": [3.1, 4.7, 5.8], "range": [0.8, 0.6, 0.5], "range_without_RPBE": [0.3, 0.2, 0.2]}}}, "in_rev-vdW-DF2": {"apart": {"NH2*": "N to 2 Ni", "NH*": "N to 3 Ni", "NH3*": "N to 1 Ni", "N*": "N to 3 Ni"}, "along_the_path": {"before": {"eV_against_the_top_on_the_structures_mesh": -1.14, "parting_N4–H5_Å": 1.03, "forming_N1–H5_Å": 4.09, "bonded": "N to 2 Ni; N to 3 Ni"}, "top": {"eV_against_the_top_on_the_structures_mesh": 0.0, "parting_N4–H5_Å": 1.16, "forming_N1–H5_Å": 1.55, "bonded": "N to 1 Ni; N to 3 Ni"}, "after": {"eV_against_the_top_on_the_structures_mesh": -1.01, "parting_N4–H5_Å": 2.34, "forming_N1–H5_Å": 1.03, "bonded": "N to 1 Ni; N to 3 Ni"}}, "at_the_top": {"bonds_to_the_slab_Å": {"N1–Ni(s)": [1.91], "N4–Ni(s)": [1.81, 1.82, 1.82]}, "own_bonds_Å": {"N1–H2": 1.03, "N1–H3": 1.03, "N4–H5": 1.16}, "bader_charge_e": -0.84, "bader_charges_e": {"N1": -1.03, "H2": 0.34, "H3": 0.34, "N4": -0.98, "H5": 0.48}, "work_function_eV": {"clean": 5.33, "with_it": 4.92}, "d_band_centre_of_the_bonded_atoms_when_clean_eV": -1.46, "moment_of_the_cell_μB": {"clean": 41.45, "with_it": 39.95}, "largest_move_of_a_slab_atom_Å": 0.22, "wavenumbers_cm-1": "848i 127 273 339 432 450 513 659 701 740 1110 1475 1652 3324 3414", "structure_Å": "N1 0.00 0.00 2.10; H2 -0.74 0.52 2.58; H3 0.08 -0.91 2.58; N4 2.08 1.19 1.14; H5 1.34 0.77 1.93; Ni(s) -0.33 -0.19 0.22; Ni(s) 2.21 -0.21 0.01; Ni(s) 0.92 2.02 0.01; Ni(s) 3.41 1.97 0.18"}}, "run_times": ["a search for a fragment's poses with the learned potential PET-MAD (67 atoms): 70 s on 16 vCPUs (AMD EPYC).", "a search for a step's saddles with the learned potential PET-MAD (69 atoms): 1,177 s on 16 vCPUs (AMD EPYC 9755).", "rev-vdW-DF2 search for a saddle and its ends in our DFT code, with the learned potential PET-MAD choosing the steps (69 atoms): 1,714 s on 16 vCPUs (AMD EPYC 9755).", "rev-vdW-DF2 relaxation of a slab in our DFT code (64 atoms): 78 s on 16 vCPUs (AMD EPYC).", "rev-vdW-DF2 single point on a slab in our DFT code, with a search for lower electronic states, 3 runs (64 to 69 atoms): 145 to 282 s each on 16 vCPUs (AMD EPYC, AMD EPYC 9755, Intel Xeon).", "r²SCAN+rVV10 single point on a slab in our DFT code, with a search for lower electronic states, 2 runs (64 to 69 atoms): 550 to 952 s each on 16 vCPUs (AMD EPYC 9755, Intel Xeon).", "optB88-vdW single point on a slab in our DFT code, with a search for lower electronic states, 2 runs (64 to 69 atoms): 158 to 285 s each on 16 vCPUs (AMD EPYC, AMD EPYC 9755).", "RPBE single point on a slab in our DFT code, with a search for lower electronic states, 2 runs (64 to 69 atoms): 235 to 316 s each on 16 vCPUs (AMD EPYC 9755, Intel Xeon).", "searches for saddles and their ends with a learned potential, and not DFT (69 atoms): 13 s on one shared H100.", "rev-vdW-DF2 force constants of an adsorbate by finite differences in our DFT code (69 atoms): 1,166 s on 16 vCPUs (AMD EPYC 9755)."]}